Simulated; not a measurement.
{"formula": "MnFeB2", "space_group": "Pmn2_1", "property": "magnetic moments under pressure", "method": {"name": "r²SCAN, from cells of slightly less and more volume with the shape and atoms relaxed, at 0 K", "program": "dft", "known_error": "In our tests of r²SCAN on three strongly magnetic metals, the net moment's fall with pressure was within 12% of the measured one in two of them, but three times too small in YFe₂, and in 29 crystals whose d ln m/d ln V was 1 or more, another meta-GGA found no magnetic order in half, and typically differed by a factor of two in the rest."}, "notes": ["The remaining notes are on the crystal's structure and ground state.", "r²SCAN puts the magnetic metals Cr, Fe and Co too low in energy beside many of their compounds, so one that has been made can seem unstable, most of all where that element is among its competing phases.", "r²SCAN can give a metal moments that are too large, or that the real one lacks, and can choose the wrong order."], "values": {"log_moment_slope_with_log_volume": 1.65, "hydrostatic_bulk_modulus_GPa": 222}, "structure": {"cell": {"a": 2.935, "b": 5.494, "c": 4.088}, "sites": [["Mn", "2a", 0, 0.0756, 0], ["Fe", "2a", 0, 0.5716, 0.2569], ["B", "2a", 0, 0.2158, 0.495], ["B", "2a", 0, 0.7153, 0.7648]], "relaxed_in": "r²SCAN", "starting_structure": "a calculated one from the Open Quantum Materials Database"}, "ground_state": {"method": "r²SCAN", "program": "dft", "energy_above_hull_meV_per_atom": 22, "magnetic_order": "ferromagnetic"}, "notes_on_the_results": {"notes": ["With 2% less and more volume (steps of 0.02 in ln V), and the shape and atoms relaxed, in the same magnetic order, the pressure changes by +4.79 and −4.08 GPa, which is a bulk modulus of 222 GPa. Each 1% of volume changes a by 0.23%, b by 0.39% and c by 0.37%.", "The integral of the spin density's size, which is 1.22 μB per atom, changes by −3.10% when squeezed and by +3.49% when stretched, so d ln m/d ln V is 1.65. The net moment changes by −0.119 and +0.141 μB per formula unit.", "The remaining notes are on the crystal's structure and ground state.", "The crystal lies 22 meV per atom above another structure of this formula, one from our own calculations in space group Amm2."]}, "run_times": {"this_property": ["r²SCAN relaxation in a fixed cell, 6 runs (8 atoms, 1,296 k-points, spin-polarised): from 34 s (3 steps) to 42 s (4 steps) on 16 vCPUs (AMD EPYC), summing to 3.8 min."]}}